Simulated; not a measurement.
{"property": "core-level binding energies and their shifts (XPS)", "surface": "amorphous HfO₂ with 6.7 OH per nm²", "species": "Si(nPr)Cl3 (trichloro(propyl)silane), after a reaction on the surface. It is split into C3H7Cl2Si (bonded to the surface's O) and Cl (bonded to the surface's Hf). Within the adsorbate 1 Si–Cl bond opened. Within the slab 1 Hf–O and 1 O–H bonds opened and 2 Hf–O and 1 O–H bonds formed.", "structure_from": "r²SCAN+rVV10 in our DFT code relaxed it, after a search with a learned potential. That search was for the whole adsorbate and met this product on the way, so other products may lie lower, and the barrier to it wasn't calculated. In that functional it lies at -1.99 eV from the clean slab and the free adsorbate.", "series": ["Core levels of the products of the adsorption of Si(nPr)Cl3 on hydroxylated amorphous oxides, changing the oxide"], "slab": "The slab was cut from a glass that the learned potential PET-MAD-S 1.6 quenched from the melt, and that r²SCAN+rVV10 relaxed to zero stress. Its lower part is held, and carries three split water molecules. That potential placed the water, and annealed the slab, and r²SCAN+rVV10 then chose among several forms. Here its cell has 63 O, 28 Hf, 21 H, Si, 3 C and 3 Cl in all, on 1.19 nm², which makes 0.84 of the added species per nm². This is one patch of 1.2 nm² of one glass, whose sites differ from each other and from other patches'.", "definition": "A binding energy is the energy that takes one electron out of that atom's core shell, with the other electrons relaxed and the nuclei held, as in the main line of an X-ray photoelectron spectrum (XPS). It counts from the clean face's vacuum level, with the substrate's own lines held where they are on the clean face, as spectra are aligned in practice. A measured spectrum counts from the sample's Fermi level, and so lies several eV lower, so it's the distances between the lines here, the substrate's included, that compare with one. A shift is this line less the other, so that a positive one is a higher binding energy. Its initial-state part is the change in the depth of the shell's Kohn–Sham level without a hole, and its final-state part is the rest, which is negative where the hole is better screened. Satellites, multiplets and vibrations are left out.", "method": "Plane-wave PAW DFT in VASP 6.6.1, in r²SCAN, HSE06 and PBEsol, all on that one structure, with a cutoff of 450 eV, real-space projectors, Gaussian smearing of 0.05 eV, the Γ point, and the Coulomb kernel cut off across the vacuum. The PAW files are O, Hf_sv_GW, H, Si_GW, C and Cl_GW. Each energy is the difference of two self-consistent total energies, with and without the hole (ΔSCF). The hole is spherical and has no spin, and the rest of the core is frozen. The runs have no spin. The electron leaves the slab. Our own classical correction turns the thin slab, with a hole in every cell, into a thick solid with one hole. It treats the hole as a charge in a layered dielectric (after Komsa and Pasquarello, Phys. Rev. Lett. 110, 095505, 2013), whose permittivity is the slab's own answer to a field in r²SCAN. With a hole the bands' fillings are held, with few or no empty bands, so VASP's warnings of too few bands and of their order are expected. The energy is minimised until a step gains under 3 meV, or for at most 16 steps (twice, if those still gain over 30), in PBEsol from the ground state's orbitals, and then in each other functional from the last one's. That aims at the state which grows out of the ground state, though where the hole pulls an empty level down, electrons can drift into it. Charges are Bader's, from critic2, and count the hole's own. They're only a rough guide to a shift, since a hole makes its atom's basin swell, and the border between two atoms of one element moves easily. So a species' gain of Bader electrons overstates what the hole draws from the slab, most of all where its atom is bonded to the surface. A bond here is a distance within about 0.4 Å of the sum of two covalent radii. For H that is 0.3 Å, so a line's fragment may be named without an H that bridges to the surface.", "scale": "The calculation gives only differences, so each functional is made to match one measured line of each element, which no shift depends on: Si 2p3/2 at 107.1 eV in SiH4 gas (our estimate from the 107.3 eV that Ozaki et al., 2016 give for Si 2p, which we take for the doublet's centre); Cl 2p3/2 at 207.39 eV in HCl gas (as given by Beach, 1985); C 1s at 290.84 eV in CH4 gas (as given by Wang and Chong, 2025); Hf 4f7/2 at 14.2 eV from the Fermi level in hafnium (as given by the X-Ray Data Booklet), with HSE06 made to match r²SCAN on HfCl4 gas instead; O 1s at 539.9 eV in H2O gas (as given by Ozaki et al., 2016). ", "known_errors": "Our lab check was on OH, water and small molecules on oxides, half of them on TiO₂. r²SCAN missed 14 measured shifts between two lines of one element in one sample by 0.30 eV on average, or 11% of their mean size (HSE06 by 0.31 eV and PBEsol by 0.29 eV), and by 1.1 at most, and had the right sign in 14 of the 14 of 0.2 eV or more. It missed 4 distances between lines of unlike elements by 0.34 eV on average, or 0.16% (HSE06 by 0.26 eV and PBEsol by 0.53 eV), and by 0.5 at most. That met our own marks. It had no case like this one, with such a species on this sort of substrate, so these values' errors may be larger. A transition metal's own line in a compound is less sure: r²SCAN missed 6 measured shifts of Ti, Cr, Fe and Co between gases by 0.45 eV on average, or 18% (HSE06 by 0.30 eV). The scale of Hf is set in a metallic crystal, and carries over to other materials less well. On such scales r²SCAN's binding energies of gases were off from measurements by -0.1 to +0.1 eV for Sn, -1.2 to -0.3 eV for Ti, -1.1 to -0.3 eV for Cr, +0.3 to +0.4 eV for Fe and +0.2 to +0.9 eV for Co (at most 0.3%), and no other element was tested. A distance between such a line and another element's has that error too, and shifts between like compounds should be surer. On the molecules by which we chose the PAW files, r²SCAN's shifts differed on average from those of all-electron PySCF, whose whole core relaxes, by 0.18 eV for Si (7%; 6 molecules; 0.11 eV in the final-state part alone), 0.09 eV for Cl (3%; 7 molecules; 0.03 eV in the final-state part alone), 0.05 eV for C (1%; 10 molecules; 0.03 eV in the final-state part alone), 0.04 eV for Hf (2%; 3 molecules; 0.25 eV in the final-state part alone) and 0.03 eV for O (2%; 8 molecules; 0.05 eV in the final-state part alone). In tests on a few insulators and semiconductors, a line moved by 0.03 eV on average and 0.16 at most with the holes twice as far apart, at the same coverage (21 holes, in PBEsol); by 0.03 eV on average and 0.10 at most with a thicker slab (9 holes, in PBEsol); by 0.01 eV on average and 0.08 at most with a finer k-mesh (15 holes, in PBEsol); by 0.03 eV on average and 0.13 at most with a cutoff of 600 eV and exact projectors (9 holes, in r²SCAN). Between our thin slabs of one compound, the distance of the substrate's own lines from each other varies by up to about 0.4 eV (0.7 in SrTiO₃). No shift of a surface species from a free molecule was checked against measurements, and such a one also has the error of the face's vacuum level. The lines are for this coverage, and include the field of the species in the other cells. In three PBEsol tests outside metals, a quarter of the coverage moved a line by 0.14 to 0.37 eV, or 14 to 27% of the species' change to the vacuum level. A line also depends on its structure: bonds 0.02 Å shorter moved one molecule's Hf 4f by 0.22 eV.", "not_calculated": "The lines of 2 further sorts of atom in or beside the species.", "substrate": {"about": "Its own lines are of a hole on one atom near the clean slab's middle, which is only 6 Å under its outermost atoms, moved by their initial-state shifts to the mean of that element's atoms there.", "binding_energy_eV": {"Hf 4f7/2": {"r²SCAN": 20.53, "HSE06": 20.5, "PBEsol": 20.19}, "O 1s": {"r²SCAN": 534.35, "HSE06": 534.35, "PBEsol": 534.51}}, "standard_deviation_of_those_atoms'_levels_in_r²SCAN_eV": {"Hf": 0.2, "O": 0.3}, "electronic_permittivity_in_the_slab's_middle_in_r²SCAN": 4.4, "change_of_the_vacuum_level_from_the_clean_face's_in_r²SCAN_eV": 0.45}, "lines": [{"line": "Si 2p3/2", "atom": "Si1", "which_is": "Si in C3H7Cl2Si, bonded to C and 2 Cl, and to O of the surface", "atoms_like_it_with_itself": 1, "bond_lengths_ang": {"C": [1.84], "Cl": [2.08, 2.1], "surface O": [1.61]}, "height_over_the_clean_face's_outermost_heavy_atom_ang": 1.6, "binding_energy_eV": {"r²SCAN": 107.01, "HSE06": 107.13, "PBEsol": 106.85}, "shifts": [{"from": "free Si(nPr)Cl3's Si bonded to C and 3 Cl", "eV": {"r²SCAN": -1.89, "HSE06": -1.85, "PBEsol": -1.91}, "initial-state_part_in_r²SCAN_eV": -1.08, "final-state_part_in_r²SCAN_eV": -0.81}], "in_r²SCAN": {"bader_charge_without_and_with_the_hole_e": [2.91, 2.35], "species'_gain_of_bader_electrons_with_the_hole": 0.27, "correction_for_the_hole's_images_already_included_eV": 3.27}}, {"line": "Cl 2p3/2", "atom": "Cl2", "which_is": "Cl, bonded to Hf of the surface", "atoms_like_it_with_itself": 1, "bond_lengths_ang": {"surface Hf": [2.52]}, "height_over_the_clean_face's_outermost_heavy_atom_ang": 0.8, "binding_energy_eV": {"r²SCAN": 202.77, "HSE06": 202.8, "PBEsol": 202.8}, "shifts": [{"from": "free Si(nPr)Cl3's Cl bonded to Si", "eV": {"r²SCAN": -3.38, "HSE06": -3.34, "PBEsol": -3.33}, "initial-state_part_in_r²SCAN_eV": -2.08, "final-state_part_in_r²SCAN_eV": -1.3}], "in_r²SCAN": {"bader_charge_without_and_with_the_hole_e": [-0.72, 0.04], "species'_gain_of_bader_electrons_with_the_hole": 0.19, "correction_for_the_hole's_images_already_included_eV": 3.08}}, {"line": "C 1s", "atom": "C3", "which_is": "C in C3H7Cl2Si, bonded to 2 H, C and Si", "atoms_like_it_with_itself": 1, "bond_lengths_ang": {"H": [1.09, 1.1], "C": [1.53], "Si": [1.84]}, "height_over_the_clean_face's_outermost_heavy_atom_ang": 3.0, "binding_energy_eV": {"r²SCAN": 288.89, "HSE06": 288.99, "PBEsol": 288.95}, "shifts": [{"from": "free Si(nPr)Cl3's C bonded to 2 H, C and Si", "eV": {"r²SCAN": -1.72, "HSE06": -1.68, "PBEsol": -1.75}, "initial-state_part_in_r²SCAN_eV": -0.9, "final-state_part_in_r²SCAN_eV": -0.82}], "in_r²SCAN": {"bader_charge_without_and_with_the_hole_e": [-0.75, -1.42], "species'_gain_of_bader_electrons_with_the_hole": 0.12, "correction_for_the_hole's_images_already_included_eV": 3.41}}, {"line": "Cl 2p3/2", "atom": "Cl4", "which_is": "Cl in C3H7Cl2Si, bonded to Si", "atoms_like_it_with_itself": 2, "bond_lengths_ang": {"Si": [2.1]}, "height_over_the_clean_face's_outermost_heavy_atom_ang": 1.9, "binding_energy_eV": {"r²SCAN": 204.6, "HSE06": 204.64, "PBEsol": 204.56}, "shifts": [{"from": "free Si(nPr)Cl3's Cl bonded to Si", "eV": {"r²SCAN": -1.55, "HSE06": -1.51, "PBEsol": -1.57}, "initial-state_part_in_r²SCAN_eV": -0.68, "final-state_part_in_r²SCAN_eV": -0.87}], "in_r²SCAN": {"bader_charge_without_and_with_the_hole_e": [-0.77, 0.01], "species'_gain_of_bader_electrons_with_the_hole": 0.11, "correction_for_the_hole's_images_already_included_eV": 3.28}}, {"line": "C 1s", "atom": "C5", "which_is": "C in C3H7Cl2Si, bonded to 2 H and 2 C", "atoms_like_it_with_itself": 1, "bond_lengths_ang": {"H": [1.09, 1.09], "C": [1.52, 1.53]}, "height_over_the_clean_face's_outermost_heavy_atom_ang": 4.4, "binding_energy_eV": {"r²SCAN": 289.55, "HSE06": 289.62, "PBEsol": 289.57}, "shifts": [{"from": "free Si(nPr)Cl3's C bonded to 2 H and 2 C", "eV": {"r²SCAN": -1.46, "HSE06": -1.42, "PBEsol": -1.49}, "initial-state_part_in_r²SCAN_eV": -0.76, "final-state_part_in_r²SCAN_eV": -0.7}], "in_r²SCAN": {"bader_charge_without_and_with_the_hole_e": [0.05, -1.06], "species'_gain_of_bader_electrons_with_the_hole": 0.11, "correction_for_the_hole's_images_already_included_eV": 3.55}}, {"line": "C 1s", "atom": "C6", "which_is": "C in C3H7Cl2Si, bonded to 3 H and C", "atoms_like_it_with_itself": 1, "bond_lengths_ang": {"H": [1.09, 1.09, 1.09], "C": [1.52]}, "height_over_the_clean_face's_outermost_heavy_atom_ang": 5.5, "binding_energy_eV": {"r²SCAN": 289.48, "HSE06": 289.54, "PBEsol": 289.47}, "shifts": [{"from": "free Si(nPr)Cl3's C bonded to 3 H and C", "eV": {"r²SCAN": -1.3, "HSE06": -1.26, "PBEsol": -1.33}, "initial-state_part_in_r²SCAN_eV": -0.71, "final-state_part_in_r²SCAN_eV": -0.59}], "in_r²SCAN": {"bader_charge_without_and_with_the_hole_e": [-0.03, -1.09], "species'_gain_of_bader_electrons_with_the_hole": 0.1, "correction_for_the_hole's_images_already_included_eV": 3.67}}, {"line": "Hf 4f7/2", "atom": "Hf7", "which_is": "surface Hf bonded to 6 O, and to Cl of the species", "atoms_like_it_with_itself": 1, "bond_lengths_ang": {"O": [2.01, 2.14, 2.15, 2.16, 2.18, 2.35], "species Cl": [2.52]}, "height_over_the_clean_face's_outermost_heavy_atom_ang": -1.3, "binding_energy_eV": {"r²SCAN": 21.46, "HSE06": 21.49, "PBEsol": 21.03}, "shifts": [{"from": "the substrate's own line", "eV": {"r²SCAN": 0.93, "HSE06": 0.99, "PBEsol": 0.84}, "initial-state_part_in_r²SCAN_eV": 0.76, "final-state_part_in_r²SCAN_eV": 0.17}], "in_r²SCAN": {"bader_charge_without_and_with_the_hole_e": [2.66, 2.78], "correction_for_the_hole's_images_already_included_eV": 2.88}}, {"line": "O 1s", "atom": "O8", "which_is": "surface O bonded to Hf, and to Si of the species", "atoms_like_it_with_itself": 1, "bond_lengths_ang": {"Hf": [2.14], "species Si": [1.61]}, "hydrogen_bonds": ["accepted from O, 1.50 Å from the H"], "height_over_the_clean_face's_outermost_heavy_atom_ang": 0.1, "binding_energy_eV": {"r²SCAN": 535.79, "HSE06": 535.79, "PBEsol": 535.84}, "shifts": [{"from": "the substrate's own line", "eV": {"r²SCAN": 1.44, "HSE06": 1.44, "PBEsol": 1.32}, "initial-state_part_in_r²SCAN_eV": 0.65, "final-state_part_in_r²SCAN_eV": 0.79}], "in_r²SCAN": {"bader_charge_without_and_with_the_hole_e": [-1.5, -0.87], "correction_for_the_hole's_images_already_included_eV": 3.1}}, {"line": "O 1s", "atom": "O9", "which_is": "surface O bonded to 2 H and Hf", "atoms_like_it_with_itself": 1, "bond_lengths_ang": {"H": [0.96, 1.03], "Hf": [2.17]}, "hydrogen_bonds": ["donated to O, 1.50 Å from the H"], "height_over_the_clean_face's_outermost_heavy_atom_ang": -1.2, "binding_energy_eV": {"r²SCAN": 538.16, "HSE06": 538.19, "PBEsol": 538.02}, "shifts": [{"from": "the substrate's own line", "eV": {"r²SCAN": 3.81, "HSE06": 3.84, "PBEsol": 3.51}, "initial-state_part_in_r²SCAN_eV": 2.14, "final-state_part_in_r²SCAN_eV": 1.67}], "in_r²SCAN": {"bader_charge_without_and_with_the_hole_e": [-1.32, -0.81], "correction_for_the_hole's_images_already_included_eV": 2.92}}, {"line": "O 1s", "atom": "O10", "which_is": "surface O bonded to 3 Hf", "atoms_like_it_with_itself": 1, "bond_lengths_ang": {"Hf": [2.0, 2.07, 2.15]}, "height_over_the_clean_face's_outermost_heavy_atom_ang": -3.9, "binding_energy_eV": {"r²SCAN": 534.16, "HSE06": 534.16, "PBEsol": 534.32}, "shifts": [{"from": "the substrate's own line", "eV": {"r²SCAN": -0.18, "HSE06": -0.19, "PBEsol": -0.19}, "initial-state_part_in_r²SCAN_eV": -0.26, "final-state_part_in_r²SCAN_eV": 0.08}], "in_r²SCAN": {"bader_charge_without_and_with_the_hole_e": [-1.27, -0.78], "correction_for_the_hole's_images_already_included_eV": 2.61}}], "agreement_of_the_functionals": {"shifts_whose_sign_they_agree_on": 10, "shifts_whose_sign_they_disagree_on": 0, "their_mean_span": "0.10 eV, or 6% of the shifts' mean size"}, "clean_face's_top_atoms'_binding_energies_in_r²SCAN_eV": ["O bonded to H and 2 Hf, 2.6 Å deep: 535.39", "O bonded to H and 2 Hf, 1.3 Å deep: 536.52", "Hf bonded to 6 O, 3.3 Å deep: 20.79", "O bonded to H and Hf, 1.5 Å deep: 535.20", "Hf bonded to 7 O, 3.3 Å deep: 20.74", "O bonded to 3 Hf, 3.4 Å deep: 534.43", "O bonded to 4 Hf, 3.5 Å deep: 533.94", "O bonded to 4 Hf, 3.2 Å deep: 534.44"], "structure": {"about": "In Å, with z along the outward normal. The atoms with lines are numbered, and the rest of the species and the slab's nearest atoms follow.", "cell_ang": [[11.045, 0.0, 0.0], [-0.301, 10.819, 0.0], [0.0, 0.0, 29.0]], "atoms": ["Si1 0.00 0.00 0.00", "Cl2 -2.52 -2.03 -0.84", "C3 0.01 -1.22 1.38", "Cl4 1.69 1.21 0.31", "C5 -0.07 -0.62 2.78", "C6 -0.01 -1.69 3.87", "Hf7 -1.14 -1.59 -2.91", "O8 0.10 -0.54 -1.51", "O9 1.89 0.72 -2.76", "O10 -1.45 -3.82 -5.51", "H 0.93 -2.25 3.81", "H -0.83 -2.40 3.76", "H -0.08 -1.25 4.86", "H -1.01 -0.06 2.88", "H 0.74 0.10 2.93", "H -0.81 -1.93 1.21", "H 0.94 -1.79 1.27", "Cl -1.58 1.34 0.18", "H 2.53 1.08 -2.13", "H 1.16 0.22 -2.23", "Hf -0.58 -4.97 -4.12", "O -2.04 -1.41 -4.70", "Hf -3.37 -3.25 -5.01", "Hf -1.25 -2.63 -7.28", "O 0.14 -3.32 -2.88", "O 0.48 -0.89 -4.16", "Hf 2.22 0.06 -4.79", "O -2.26 0.29 -2.89", "H -2.68 -3.72 -2.29", "O -2.28 -3.64 -3.17", "H -2.35 0.81 -2.08", "H 0.27 -1.36 -5.02", "O -1.00 -4.49 -8.02", "O -3.22 -2.46 -6.92", "O -0.83 -6.46 -5.52", "H 1.08 -3.14 -2.98", "O 0.51 -2.19 -6.47", "O 1.18 -4.63 -5.08", "O -3.76 -5.36 -5.00", "O 2.59 2.14 -5.18", "O 4.23 0.27 -4.46", "H 0.89 -7.18 -2.85"]}, "run_times": ["the ground state of a slab in VASP, in PBEsol and then r²SCAN and then HSE06, with its answer to a field (119 atoms): 2,585 s on 16 vCPUs (AMD EPYC).", "a core hole of a slab in VASP, in PBEsol and then r²SCAN and then HSE06, 10 runs (119 atoms): 1,275 to 2,657 s each on 16 vCPUs (AMD EPYC, Intel Xeon)."]}